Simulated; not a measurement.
{"formula": "RuSi", "space_group": "P2_13", "property": "phonon-limited carrier mobility", "of": {"carriers": "holes"}, "method": {"name": "An attempt at the iterated Boltzmann equation with all phonons and electron–phonon matrix elements in PBEsol at the structure given, dipoles and quadrupoles included, on bands that our own script fitted to HSE06's, with spin–orbit coupling in the bands but not in the permittivities", "program": "ABINIT 10.8.3, and our DFT code for HSE06's bands"}, "notes": ["The remaining notes are on the crystal's structure and ground state.", "In an intermetallic compound, boride, carbide or silicide of a transition metal, the gap in r²SCAN can be too wide as well as too narrow."], "caution": "Some of these results are doubtful; see the notes after them.", "structure": {"cell": {"a": 4.705}, "sites": [["Ru", "4a", 0.1205, 0.1205, 0.1205], ["Si", "4a", 0.4123, 0.4123, 0.4123]], "relaxed_in": "r²SCAN", "starting_structure": "a calculated one from the Materials Project"}, "values": {"drift_mobility_300K_cm2_per_V_s": null}, "ground_state": {"method": "r²SCAN", "program": "our DFT code", "energy_above_hull_meV_per_atom": 0, "magnetic_order": "none"}, "notes_on_the_results": {"notes": ["No value is given, since our fit of PBEsol's bands to HSE06's misses some of HSE06's levels near the edge by too much. The valleys that are named are PBEsol's, so their places and number may be wrong, above all if it inverts the bands.", "The run's numbers follow all the same, and may be far off. Its mobility at 300 K came out at 68 cm²/(V s).", "The holes lie in six valleys near k = (0.21, 0, 0) in the cell's reciprocal vectors. The band's next maximum is 0.24 eV further from the gap, in three valleys at X. The valleys' places and number are PBEsol's.", "Averaged over the holes at 300 K, their conductivity mass is 1.41 mₑ and their density-of-states mass, for all the valleys together, 3.76 mₑ. The mobility and that conductivity mass imply that they lose their momentum every 54 fs.", "With PBEsol's gap widened by 0.52 eV, and without spin–orbit coupling, the electronic permittivity is 30.3 and the static one 46.1. The difference between their inverses, 0.011, and the polar phonons' energy set how strongly those of long wavelength scatter. The highest phonon has 59 meV. At shorter wavelengths the scattering keeps more of PBEsol's own screening.", "With a third as many wavevectors for the carriers, the mobility is 34% higher, so the value isn't converged."], "on_the_method": {"known_error": "It leaves out defects, dopants, polarons and two-phonon scattering, and our tests, in which ten mobilities came out 0.7 to 3.2 times those measured, had no run that failed a check, as this one did."}}, "run_times": {"this_property": ["ABINIT, PBEsol search for band valleys with its ground state (8 atoms, bands with spin–orbit coupling): 12 min on 32 vCPUs (AMD EPYC).", "ABINIT, PBEsol DFPT electron–phonon coupling with its ground state and iterative Boltzmann mobilities (8 atoms, 4×4×4 q-mesh, k-meshes up to 20×20×20 near the band edge, bands with spin–orbit coupling): 2.7 h on 60 vCPUs (AMD EPYC)."]}}